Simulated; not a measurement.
{"subject": "Diffusion of Al in place of Si, with one Si vacancy, along the (101) twin boundary of TiSi2 (C54)", "series": ["Vacancies, alone or with a guest, diffusing along the (101) twin boundary of TiSi2 (C54), in which the moving element changes", "Diffusion of Al in place of Si, with one Si vacancy, along grain boundaries of TiSi2 (C54), in which the boundary changes"], "method": "Plane-wave PAW r²SCAN, at a cutoff of 360 eV, with no spin–orbit coupling, zero-point energy, tunnelling or entropy. The periodic cell has 168 sites and one defect, 9.6 Å from its images. Its size is fixed, as are the atoms at its second boundary, 14.5 Å away. The perfect crystal's cell has 96 sites, and meshes that are about as dense. A learned potential proposed the defect's forms and the hops between them, some of several atoms at once, within about 4.5 Å of the boundary. An optimiser of ours then relaxed on r²SCAN's forces the forms that might be lowest, and the forms and saddles of the lowest routes, aiming at 0.03 eV/Å, on 6 k-points and with a Gaussian smearing of 0.25 eV. Those runs had no spin. It passed by those of the host's hops that the potential, corrected by the case's DFT results, put about 0.3 eV or more under their route's top. Hops in which atoms pass from site to site in a ring round the cell, or that take an antisite about half its width from the rest of the defect, were left out. Each relaxed hop was traced from end to end, in steps that move no atom by more than about 1 Å, so a short one may have no points but its ends and its top. No frequencies were calculated. Each energy is a single point on 24 k-points, with a search for lower electronic states, extrapolated from a smearing of 0.15 eV. There the program solves a few k-points and interpolates to the rest, and the search's trials take a coarser mesh. The other methods are such single points on r²SCAN's deciding structures, on 24 k-points, scaled to their own volume of TiSi2: PBEsol (330 eV, lengths × 0.996) and RPBE (330 eV, lengths × 1.0114). Lengths, charges and moments are r²SCAN's. A route is a chain of hops that carries Al on without end, at least partly along the named direction, and its migration barrier is its highest point over that defect's lowest form. A guest and its vacancy or extra atom travel together, within about half the cell's width, so routes on which they part are left out. Of the host's atoms only Si was sent from site to site, so forms and routes with antisites weren't sought, though any that turned up count. They could raise or lower the barrier. Each migration barrier counts from the lowest state in its own cell, so where the boundary binds the mover it can have a higher one than the crystal and still carry more.", "known_errors": "In random cases without a gap, a second search, twice as hard and on another potential, changed the easiest direction's value by 0.03 eV on average (2% of the mean value), and by over 0.1 eV in 4 of 32, and the other direction's by 0.02 eV on average (1% of the mean value), and by over 0.1 eV in 3 of 32. In tests, mostly of metals' grain boundaries, a new search in a cell of about twice the area changed the easiest direction's value by 0.15 eV on average (8% of the mean value), and by over 0.1 eV in 7 of 12, and the other direction's by 0.13 eV on average (6% of the mean value), and by over 0.1 eV in 3 of 11. One ordered boundary or interface at 0 K isn't a real one, which is more disordered and has many routes. ", "lab_check": "Too few measurements could be compared to pass or fail our migration barriers in conducting compounds. The mean error of r²SCAN was 1.56 eV for 3 loosely measured activation energies of guests in films of TiN (205% of their size, with all of ours too high). Such measurements disagree widely, and a film may have open gaps between its grains.", "clean_boundary": {"method": "r²SCAN", "crystal": "C54", "disorientation_deg": 58.59, "energy_J_m2": 0.306, "excess_volume_A": -0.12, "work_of_separation_J_m2": 3.55, "roomiest_hole_radius_A": 1.76, "roomiest_hole_radius_in_the_bulk_A": 1.74, "repeat_in_coincidence_cells": 1, "found_by": "A search of 928 trials on interatomic potentials, ranked by the learned PET-MAD, varied the grains' slide, the boundary's number of atoms and its repeat, at the crystal's composition. r²SCAN relaxed the lowest candidates, and this is the lowest of those that ended soundly, or the simplest that ties with it."}, "in_the_perfect_crystal": [{"defect": "Al in place of Si, with one Si vacancy", "searched": {"PET-MAD": {"starts": 48, "forms": 20, "paths": 64}, "r²SCAN": {"forms": 20, "paths": 9, "further_tops_looked_at": 4}}, "forms": [{"form": "A", "Al": {"neighbours_A": {"Si": [2.55, 2.55, 2.73, 2.74, 2.74, 3.14, 3.15, 3.16, 3.18], "Ti": [2.61, 2.61, 2.78, 2.78, 2.83]}, "next_atom_beyond_those_A": 4.19, "Voronoi_volume_A3": 14.3, "from_the_nearest_Si_site_A": 0.01, "Bader_charge_e": 0.98}, "emptiest_Si_site_before_it_was_emptied": {"neighbours_A": {"Si": [2.52, 2.52, 2.67, 2.79, 2.79, 3.19, 3.19, 3.19, 3.19], "Ti": [2.55, 2.55, 2.74, 2.74, 2.78]}, "next_atom_beyond_those_A": 4.18, "Voronoi_volume_A3": 13.9}, "nearest_atom_to_that_site_now_A": 2.52, "Al_to_that_A": 5.33, "over_the_lowest_form_eV": {"r²SCAN": 0.0}}, {"form": "B", "Al": {"neighbours_A": {"Si": [2.58, 2.67, 2.7, 2.76, 3.0, 3.06, 3.19, 3.21], "Ti": [2.62, 2.64, 2.78, 2.8, 2.81]}, "next_atom_beyond_those_A": 4.16, "Voronoi_volume_A3": 15.9, "from_the_nearest_Si_site_A": 0.06, "Bader_charge_e": 0.75}, "emptiest_Si_site_before_it_was_emptied": {"neighbours_A": {"Si": [2.52, 2.52, 2.67, 2.79, 2.79, 3.19, 3.19, 3.19, 3.19], "Ti": [2.55, 2.55, 2.74, 2.74, 2.78]}, "next_atom_beyond_those_A": 4.18, "Voronoi_volume_A3": 13.9}, "nearest_atom_to_that_site_now_A": 2.47, "Al_to_that_A": 2.47, "over_the_lowest_form_eV": {"r²SCAN": 0.01}}, {"form": "C", "Al": {"neighbours_A": {"Si": [2.55, 2.55, 2.72, 2.73, 2.75, 3.14, 3.15, 3.17, 3.17], "Ti": [2.6, 2.6, 2.78, 2.8, 2.82]}, "next_atom_beyond_those_A": 4.22, "Voronoi_volume_A3": 14.3, "from_the_nearest_Si_site_A": 0.04, "Bader_charge_e": 0.97}, "emptiest_Si_site_before_it_was_emptied": {"neighbours_A": {"Si": [2.52, 2.52, 2.67, 2.79, 2.79, 3.19, 3.19, 3.19, 3.19], "Ti": [2.55, 2.55, 2.74, 2.74, 2.78]}, "next_atom_beyond_those_A": 4.18, "Voronoi_volume_A3": 13.9}, "nearest_atom_to_that_site_now_A": 2.52, "Al_to_that_A": 4.72, "over_the_lowest_form_eV": {"r²SCAN": 0.04}}, {"form": "D", "Al": {"neighbours_A": {"Si": [2.55, 2.56, 2.72, 2.75, 2.76, 3.14, 3.16, 3.17, 3.17], "Ti": [2.6, 2.61, 2.79, 2.8, 2.81]}, "next_atom_beyond_those_A": 4.21, "Voronoi_volume_A3": 14.3, "from_the_nearest_Si_site_A": 0.04, "Bader_charge_e": 0.94}, "emptiest_Si_site_before_it_was_emptied": {"neighbours_A": {"Si": [2.52, 2.52, 2.67, 2.79, 2.79, 3.19, 3.19, 3.19, 3.19], "Ti": [2.55, 2.55, 2.74, 2.74, 2.78]}, "next_atom_beyond_those_A": 4.18, "Voronoi_volume_A3": 13.9}, "nearest_atom_to_that_site_now_A": 2.52, "Al_to_that_A": 5.41, "over_the_lowest_form_eV": {"r²SCAN": 0.05}}, {"form": "E", "Al": {"neighbours_A": {"Si": [2.55, 2.55, 2.73, 2.76, 2.76, 3.14, 3.14, 3.17, 3.17], "Ti": [2.61, 2.61, 2.79, 2.79, 2.79]}, "next_atom_beyond_those_A": 4.21, "Voronoi_volume_A3": 14.3, "from_the_nearest_Si_site_A": 0.03, "Bader_charge_e": 0.91}, "emptiest_Si_site_before_it_was_emptied": {"neighbours_A": {"Si": [2.52, 2.52, 2.67, 2.79, 2.79, 3.19, 3.19, 3.19, 3.19], "Ti": [2.55, 2.55, 2.74, 2.74, 2.78]}, "next_atom_beyond_those_A": 4.18, "Voronoi_volume_A3": 13.9}, "nearest_atom_to_that_site_now_A": 2.52, "Al_to_that_A": 4.78, "over_the_lowest_form_eV": {"r²SCAN": 0.09}}], "main_hops": [{"hop": 1, "between_forms": ["B", "B"], "atoms_that_move_A": [["Al", 2.42]], "Al_at_the_top": {"neighbours_A": {"Ti": [2.53, 2.54], "Si": [2.63, 2.63, 2.64, 2.64]}, "next_atom_beyond_those_A": 3.27, "Voronoi_volume_A3": 17.8, "Bader_charge_e": 0.81}, "top_over_its_two_ends_eV": {"r²SCAN": [0.54, 0.54]}, "top_over_the_lowest_form_eV": {"r²SCAN": 0.55}}, {"hop": 2, "between_forms": ["E", "one that isn't listed"], "atoms_that_move_A": [["Si", 2.69]], "Si_at_the_top": {"neighbours_A": {"Si": [2.3, 2.42], "Ti": [2.51, 2.52, 2.55, 2.69]}, "next_atom_beyond_those_A": 3.19, "Voronoi_volume_A3": 16.8, "Bader_charge_e": -0.77}, "top_over_the_lowest_form_eV": {"r²SCAN": 0.73}}, {"hop": 3, "between_forms": ["C", "D"], "atoms_that_move_A": [["Si", 2.56]], "Si_at_the_top": {"neighbours_A": {"Ti": [2.44, 2.45], "Si": [2.6, 2.62, 2.68, 2.71]}, "next_atom_beyond_those_A": 3.19, "Voronoi_volume_A3": 17.5, "Bader_charge_e": -0.51}, "top_over_its_two_ends_eV": {"r²SCAN": [0.73, 0.72]}, "top_over_the_lowest_form_eV": {"r²SCAN": 0.77}}], "lowest_route_in_any_direction": {"hops_in_a_repeat": 36, "repeat_A": 4.75, "highest_hop": 3, "migration_barrier_eV": {"r²SCAN": 0.77, "PBEsol": 0.8, "RPBE": 0.71}}}], "at_the_boundary": [{"defect": "Al in place of Si, with one Si vacancy", "searched": {"PET-MAD": {"starts": 156, "forms": 134, "paths": 268}, "r²SCAN": {"forms": 28, "paths": 20, "further_tops_looked_at": 9}}, "forms": [{"form": "A", "Al": {"height_A": 0.0, "neighbours_A": {"Si": [2.63, 2.66, 2.66, 2.83, 3.1, 3.11, 3.11, 3.32], "Ti": [2.64, 2.64, 2.65, 2.66, 2.78]}, "next_atom_beyond_those_A": 4.03, "Voronoi_volume_A3": 15.5, "from_the_nearest_Si_site_A": 0.09, "Bader_charge_e": 0.69}, "emptiest_Si_site_before_it_was_emptied": {"height_A": 0.0, "neighbours_A": {"Ti": [2.55, 2.55, 2.62, 2.62, 2.71], "Si": [2.57, 2.57, 2.64, 2.64, 2.87, 3.04]}, "next_atom_beyond_those_A": 3.32, "Voronoi_volume_A3": 13.6}, "nearest_atom_to_that_site_now_A": 2.49, "Al_to_that_A": 2.5, "over_the_lowest_form_eV": {"r²SCAN": 0.0}}, {"form": "B", "Al": {"height_A": 0.0, "neighbours_A": {"Si": [2.54, 2.54, 2.77, 2.8, 2.89], "Ti": [2.64, 2.64, 2.69, 2.69, 2.8]}, "next_atom_beyond_those_A": 3.36, "Voronoi_volume_A3": 16.0, "from_the_nearest_Si_site_A": 0.23, "Bader_charge_e": 0.89}, "emptiest_Si_site_before_it_was_emptied": {"height_A": 0.0, "neighbours_A": {"Ti": [2.55, 2.55, 2.62, 2.62, 2.71], "Si": [2.57, 2.57, 2.64, 2.64, 2.87, 3.04]}, "next_atom_beyond_those_A": 3.32, "Voronoi_volume_A3": 13.6}, "nearest_atom_to_that_site_now_A": 2.35, "Al_to_that_A": 2.35, "over_the_lowest_form_eV": {"r²SCAN": 0.03}}, {"form": "C", "Al": {"height_A": 0.0, "neighbours_A": {"Si": [2.6, 2.6, 2.61, 2.65, 2.84, 3.02], "Ti": [2.61, 2.61, 2.64, 2.64, 2.79]}, "next_atom_beyond_those_A": 3.27, "Voronoi_volume_A3": 14.0, "from_the_nearest_Si_site_A": 0.07, "Bader_charge_e": 1.05}, "emptiest_Si_site_before_it_was_emptied": {"height_A": 0.0, "neighbours_A": {"Ti": [2.55, 2.55, 2.62, 2.62, 2.71], "Si": [2.57, 2.57, 2.64, 2.64, 2.87, 3.04]}, "next_atom_beyond_those_A": 3.32, "Voronoi_volume_A3": 13.6}, "nearest_atom_to_that_site_now_A": 2.48, "Al_to_that_A": 4.82, "over_the_lowest_form_eV": {"r²SCAN": 0.06}}, {"form": "D", "Al": {"height_A": 2.03, "neighbours_A": {"Si": [2.55, 2.59, 2.62, 2.76, 2.96, 3.18, 3.19, 3.28], "Ti": [2.61, 2.65, 2.74, 2.76, 2.86]}, "next_atom_beyond_those_A": 4.06, "Voronoi_volume_A3": 15.6, "from_the_nearest_Si_site_A": 0.07, "Bader_charge_e": 0.95}, "emptiest_Si_site_before_it_was_emptied": {"height_A": 0.0, "neighbours_A": {"Si": [2.5, 2.5, 2.73, 2.73, 2.87, 3.04, 3.11, 3.11], "Ti": [2.52, 2.53, 2.66, 2.72, 2.72]}, "next_atom_beyond_those_A": 3.36, "Voronoi_volume_A3": 13.6}, "nearest_atom_to_that_site_now_A": 2.45, "Al_to_that_A": 2.45, "over_the_lowest_form_eV": {"r²SCAN": 1.01}}, {"form": "E", "Al": {"height_A": 0.07, "neighbours_A": {"Si": [2.57, 2.64, 2.73, 2.75, 2.85, 2.93, 3.12], "Ti": [2.58, 2.61, 2.7, 2.76, 2.82]}, "next_atom_beyond_those_A": 3.4, "Voronoi_volume_A3": 15.1, "from_the_nearest_Si_site_A": 0.08, "Bader_charge_e": 0.78}, "emptiest_Si_site_before_it_was_emptied": {"height_A": 2.04, "neighbours_A": {"Si": [2.5, 2.53, 2.64, 2.64, 2.79], "Ti": [2.55, 2.56, 2.71, 2.73, 2.79]}, "next_atom_beyond_those_A": 3.17, "Voronoi_volume_A3": 13.7}, "nearest_atom_to_that_site_now_A": 2.41, "Al_to_that_A": 2.42, "over_the_lowest_form_eV": {"r²SCAN": 1.1}}, {"form": "F", "Al": {"height_A": 2.05, "neighbours_A": {"Si": [2.6, 2.66, 2.69, 2.72, 2.89, 3.03, 3.19, 3.2], "Ti": [2.6, 2.63, 2.76, 2.77, 2.83]}, "next_atom_beyond_those_A": 4.15, "Voronoi_volume_A3": 15.5, "from_the_nearest_Si_site_A": 0.07, "Bader_charge_e": 0.84}, "emptiest_Si_site_before_it_was_emptied": {"height_A": 2.07, "neighbours_A": {"Si": [2.51, 2.51, 2.64, 2.73, 2.78, 3.11, 3.18, 3.18, 3.2], "Ti": [2.53, 2.53, 2.71, 2.72, 2.8]}, "next_atom_beyond_those_A": 4.14, "Voronoi_volume_A3": 13.7}, "nearest_atom_to_that_site_now_A": 2.45, "Al_to_that_A": 2.45, "over_the_lowest_form_eV": {"r²SCAN": 1.53}}, {"form": "G", "Al": {"height_A": 2.09, "neighbours_A": {"Si": [2.57, 2.64, 2.66, 2.75, 2.99, 3.03, 3.13, 3.19], "Ti": [2.61, 2.63, 2.75, 2.78, 2.83]}, "next_atom_beyond_those_A": 4.17, "Voronoi_volume_A3": 15.5, "from_the_nearest_Si_site_A": 0.06, "Bader_charge_e": 0.86}, "emptiest_Si_site_before_it_was_emptied": {"height_A": 2.07, "neighbours_A": {"Si": [2.51, 2.51, 2.64, 2.73, 2.78, 3.11, 3.18, 3.18, 3.2], "Ti": [2.53, 2.53, 2.71, 2.72, 2.8]}, "next_atom_beyond_those_A": 4.14, "Voronoi_volume_A3": 13.7}, "nearest_atom_to_that_site_now_A": 2.47, "Al_to_that_A": 2.47, "over_the_lowest_form_eV": {"r²SCAN": 1.54}}], "main_hops": [{"hop": 1, "between_forms": ["one that isn't listed", "one that isn't listed"], "atoms_that_move_A": [["Si", 2.58]], "Si_at_the_top": {"height_A": 1.01, "neighbours_A": {"Si": [2.3, 2.37], "Ti": [2.45, 2.5, 2.51, 2.73]}, "next_atom_beyond_those_A": 3.09, "Voronoi_volume_A3": 16.4, "Bader_charge_e": -0.75}, "top_over_the_lowest_form_eV": {"r²SCAN": 1.58}}, {"hop": 2, "between_forms": ["one that isn't listed", "one that isn't listed"], "atoms_that_move_A": [["Si", 2.45]], "Si_at_the_top": {"height_A": 1.14, "neighbours_A": {"Ti": [2.41, 2.46], "Si": [2.48, 2.55, 2.61]}, "next_atom_beyond_those_A": 2.88, "Voronoi_volume_A3": 17.0, "Bader_charge_e": -0.58}, "top_over_the_lowest_form_eV": {"r²SCAN": 1.6}}, {"hop": 3, "between_forms": ["one that isn't listed", "one that isn't listed"], "atoms_that_move_A": [["Si", 2.59]], "Si_at_the_top": {"height_A": 0.89, "neighbours_A": {"Si": [2.3, 2.43], "Ti": [2.43, 2.5, 2.52, 2.67]}, "next_atom_beyond_those_A": 3.21, "Voronoi_volume_A3": 16.2, "Bader_charge_e": -0.75}, "top_over_the_lowest_form_eV": {"r²SCAN": 1.62}}, {"hop": 4, "between_forms": ["E", "D"], "atoms_that_move_A": [["Al", 2.37]], "Al_at_the_top": {"height_A": 1.11, "neighbours_A": {"Ti": [2.49, 2.53], "Si": [2.53, 2.56, 2.59, 2.79]}, "next_atom_beyond_those_A": 3.17, "Voronoi_volume_A3": 17.2, "Bader_charge_e": 0.94}, "top_over_its_two_ends_eV": {"r²SCAN": [0.53, 0.62]}, "top_over_the_lowest_form_eV": {"r²SCAN": 1.63}}, {"hop": 5, "between_forms": ["one that isn't listed", "one that isn't listed"], "atoms_that_move_A": [["Si", 2.46]], "Si_at_the_top": {"height_A": 2.9, "neighbours_A": {"Ti": [2.46, 2.47], "Al": [2.62], "Si": [2.62, 2.63, 2.7]}, "next_atom_beyond_those_A": 3.2, "Voronoi_volume_A3": 17.2, "Bader_charge_e": -0.66}, "top_over_the_lowest_form_eV": {"r²SCAN": 2.02}}, {"hop": 6, "between_forms": ["G", "F"], "atoms_that_move_A": [["Al", 2.41]], "Al_at_the_top": {"height_A": 2.1, "neighbours_A": {"Ti": [2.51, 2.51], "Si": [2.59, 2.59, 2.6, 2.64]}, "next_atom_beyond_those_A": 3.24, "Voronoi_volume_A3": 17.4, "Bader_charge_e": 0.93}, "top_over_its_two_ends_eV": {"r²SCAN": [0.57, 0.58]}, "top_over_the_lowest_form_eV": {"r²SCAN": 2.11}}], "lowest_route_along_[010]": {"hops_in_a_repeat": 26, "repeat_A": {"[010]": 8.23, "[-101]": 4.89}, "highest_hop": 6, "migration_barrier_eV": {"r²SCAN": 2.11, "PBEsol": 2.01, "RPBE": 1.87}}, "lowest_route_along_[-101]": {"hops_in_a_repeat": 30, "repeat_A": {"[010]": 0.0, "[-101]": 4.89}, "highest_hop": 4, "migration_barrier_eV": {"r²SCAN": 1.63, "PBEsol": 1.67, "RPBE": 1.52}}}], "result": {"in the perfect crystal": {"migration_barrier_eV": {"r²SCAN": 0.77, "PBEsol": 0.8, "RPBE": 0.71}}, "along [010]": {"migration_barrier_eV": {"r²SCAN": 2.11, "PBEsol": 2.01, "RPBE": 1.87}}, "along [-101]": {"migration_barrier_eV": {"r²SCAN": 1.63, "PBEsol": 1.67, "RPBE": 1.52}}, "segregation_energy_eV_negative_if_bound": {"r²SCAN": -1.66, "PBEsol": -1.62, "RPBE": -1.5}, "easiest_top_over_the_lowest_state_in_the_perfect_crystal_eV": {"r²SCAN": -0.03, "PBEsol": 0.05, "RPBE": 0.01}, "easiest_direction_less_the_perfect_crystal_eV": {"r²SCAN": 0.86, "PBEsol": 0.87, "RPBE": 0.8}, "agreement": "The methods agree on the sign. In r²SCAN, PBEsol and RPBE the migration barrier is higher along the boundary. They span 0.07 eV, or 8% of the largest.", "with_the_segregation_energy_counted": {"about": "That difference plus the segregation energy is the change in the activation energy of the flux that this defect carries, while it's dilute and in equilibrium with the perfect crystal. A strongly bound one soon fills its sites, and then gains less. Another defect may carry more.", "easiest_direction_less_the_perfect_crystal_eV": {"r²SCAN": -0.8, "PBEsol": -0.76, "RPBE": -0.7}, "agreement": "The methods agree on the sign. In r²SCAN, PBEsol and RPBE that flux has a lower activation energy along the boundary. They span 0.10 eV, or 13% of the largest."}, "log10_rates": {"about": "The common logarithm of (kT/h) exp(−E/kT), per second, with that migration barrier as E. The prefactor is assumed, and entropies and correlation are left out, so it may be off by a few powers of ten. It's for a defect that is already there.", "at_100_C": {"easiest direction": {"r²SCAN": -9.1, "PBEsol": -9.7, "RPBE": -7.6, "spread": 2.1}, "perfect crystal": {"r²SCAN": 2.5, "PBEsol": 2.1, "RPBE": 3.3, "spread": 1.2}}, "at_400_C": {"easiest direction": {"r²SCAN": 0.9, "PBEsol": 0.6, "RPBE": 1.8, "spread": 1.2}, "perfect crystal": {"r²SCAN": 7.4, "PBEsol": 7.2, "RPBE": 7.8, "spread": 0.6}}}}, "structures": {"of": "Al in place of Si, with one Si vacancy, at the boundary, relaxed in r²SCAN", "cell_A": [[8.228, 4.885, 0.0], [-8.228, 4.885, 0.0], [0.0, 0.0, 28.9399]], "boundary_at_z_A": 14.47, "symbols": "Ti Ti Ti Ti Ti Ti Ti Ti Ti Ti Ti Ti Si Si Si Si Si Si Si Si Ti Ti Ti Ti Ti Ti Ti Ti Ti Ti Ti Ti Ti Ti Ti Ti Ti Ti Ti Ti Ti Ti Ti Ti Ti Ti Ti Ti Ti Ti Ti Ti Ti Ti Ti Ti Ti Ti Ti Ti Ti Ti Ti Ti Si Si Si Si Si Si Si Si Si Si Si Si Si Si Si Si Si Si Si Si Si Si Si Si Si Si Si Si Si Si Si Si Si Si Si Si Si Si Si Si Si Si Si Si Si Si Si Si Si Si Si Si Si Si Si Si Si Si Si Si Si Si Si Si Si Si Si Si Si Si Si Si Si Si Si Si Si Si Si Si Si Si Si Si Si Si Si Si Si Si Si Si Si Si Si Si Si Si Si Si Si Si Al", "lowest_form_A": [[5.16, 2.87, 0.0], [7.18, 0.42, 0.0], [1.04, 1.7, 1.98], [3.08, 4.14, 1.98], [1.04, 1.7, 26.96], [3.08, 4.14, 26.96], [5.16, 7.75, 0.0], [7.18, 5.31, 0.0], [1.04, 6.58, 1.98], [3.08, 9.02, 1.98], [1.04, 6.58, 26.96], [3.08, 9.02, 26.96], [2.46, 2.66, 0.0], [7.82, 2.87, 0.0], [4.52, 0.43, 0.0], [1.66, 0.22, 0.0], [2.46, 7.55, 0.0], [7.82, 7.75, 0.0], [4.52, 5.31, 0.0], [1.66, 5.1, 0.0], [5.14, 0.54, 4.13], [7.2, 2.98, 4.13], [3.09, 1.8, 6.18], [1.03, 4.25, 6.18], [5.14, 3.09, 8.29], [7.2, 0.65, 8.28], [3.09, 4.35, 10.35], [1.03, 1.91, 10.34], [7.22, 3.22, 12.46], [5.1, 0.72, 12.39], [3.07, 1.98, 14.47], [1.07, 4.47, 14.47], [7.23, 3.22, 16.48], [5.1, 0.72, 16.55], [3.09, 4.35, 18.59], [1.03, 1.91, 18.6], [5.14, 3.09, 20.65], [7.2, 0.65, 20.66], [1.03, 4.25, 22.76], [3.09, 1.8, 22.76], [5.14, 0.54, 24.81], [7.2, 2.98, 24.81], [5.14, 5.42, 4.13], [7.2, 7.86, 4.13], [3.08, 6.69, 6.18], [1.03, 9.13, 6.18], [5.14, 7.96, 8.29], [7.2, 5.53, 8.29], [3.1, 9.24, 10.34], [1.01, 6.79, 10.37], [7.18, 8.09, 12.5], [5.14, 5.62, 12.51], [3.07, 6.88, 14.47], [1.07, 9.37, 14.47], [7.18, 8.09, 16.44], [5.14, 5.62, 16.43], [3.1, 9.24, 18.6], [1.01, 6.79, 18.57], [5.14, 7.97, 20.65], [7.2, 5.53, 20.65], [1.03, 9.13, 22.76], [3.08, 6.69, 22.76], [5.14, 5.42, 24.81], [7.2, 7.86, 24.81], [0.29, 4.14, 2.04], [3.82, 1.69, 2.04], [5.87, 4.15, 2.07], [6.47, 1.7, 2.07], [1.76, 2.95, 4.1], [2.35, 0.51, 4.1], [4.42, 2.98, 4.13], [7.92, 0.54, 4.13], [0.31, 1.8, 6.2], [3.81, 4.25, 6.2], [6.48, 4.26, 6.21], [5.86, 1.82, 6.2], [2.36, 3.08, 8.26], [1.75, 0.63, 8.26], [7.92, 3.09, 8.28], [4.43, 0.64, 8.27], [0.3, 4.36, 10.37], [3.81, 1.91, 10.34], [6.47, 1.92, 10.37], [5.88, 4.37, 10.38], [2.35, 0.73, 12.39], [1.76, 3.17, 12.41], [7.82, 0.75, 12.55], [4.44, 3.17, 12.44], [0.37, 2.06, 14.47], [3.72, 4.43, 14.47], [6.6, 4.69, 14.47], [7.82, 0.75, 16.39], [4.44, 3.16, 16.5], [2.35, 0.73, 16.55], [1.76, 3.18, 16.53], [6.47, 1.92, 18.57], [5.88, 4.37, 18.56], [3.81, 1.91, 18.6], [0.3, 4.36, 18.57], [7.92, 3.09, 20.66], [4.43, 0.64, 20.67], [1.75, 0.63, 20.68], [2.36, 3.08, 20.68], [5.86, 1.82, 22.74], [6.48, 4.26, 22.73], [3.81, 4.25, 22.74], [0.31, 1.81, 22.74], [7.92, 0.54, 24.81], [4.42, 2.98, 24.81], [1.76, 2.95, 24.84], [2.36, 0.51, 24.84], [5.87, 4.15, 26.87], [6.47, 1.7, 26.87], [0.29, 4.14, 26.9], [3.82, 1.69, 26.9], [0.29, 9.02, 2.04], [3.82, 6.58, 2.04], [5.87, 9.03, 2.07], [6.47, 6.59, 2.07], [1.76, 7.84, 4.1], [2.36, 5.4, 4.1], [4.42, 7.87, 4.13], [7.92, 5.43, 4.13], [0.31, 6.69, 6.2], [3.8, 9.13, 6.2], [6.48, 9.14, 6.2], [5.86, 6.7, 6.2], [2.37, 7.96, 8.27], [1.74, 5.52, 8.27], [7.92, 7.97, 8.28], [4.42, 5.53, 8.28], [0.31, 9.24, 10.35], [3.81, 6.79, 10.36], [6.48, 6.82, 10.39], [5.88, 9.25, 10.35], [2.34, 5.61, 12.41], [1.78, 8.06, 12.42], [7.93, 5.67, 12.44], [4.46, 8.08, 12.46], [5.8, 7.16, 14.47], [0.43, 6.92, 14.47], [3.78, 9.34, 14.47], [7.92, 5.67, 16.5], [4.45, 8.08, 16.48], [2.34, 5.61, 16.53], [1.78, 8.06, 16.52], [6.48, 6.82, 18.55], [5.88, 9.25, 18.59], [3.81, 6.79, 18.58], [0.31, 9.24, 18.59], [7.92, 7.97, 20.66], [4.42, 5.53, 20.66], [1.74, 5.52, 20.67], [2.37, 7.96, 20.67], [5.86, 6.7, 22.74], [6.48, 9.14, 22.74], [3.8, 9.13, 22.74], [0.31, 6.69, 22.74], [7.92, 5.43, 24.81], [4.42, 7.87, 24.81], [1.76, 7.84, 24.84], [2.36, 5.4, 24.84], [5.87, 9.03, 26.87], [6.47, 6.59, 26.87], [0.29, 9.02, 26.9], [3.82, 6.58, 26.9], [5.84, 2.17, 14.47]], "top_of_the_easiest_route_A": [[5.16, 2.87, 0.0], [7.18, 0.42, 0.0], [1.04, 1.7, 1.98], [3.08, 4.14, 1.98], [1.04, 1.7, 26.96], [3.08, 4.14, 26.96], [5.16, 7.75, 0.0], [7.18, 5.31, 0.0], [1.04, 6.58, 1.98], [3.08, 9.02, 1.98], [1.04, 6.58, 26.96], [3.08, 9.02, 26.96], [2.46, 2.66, 0.0], [7.82, 2.87, 0.0], [4.52, 0.43, 0.0], [1.66, 0.22, 0.0], [2.46, 7.55, 0.0], [7.82, 7.75, 0.0], [4.52, 5.31, 0.0], [1.66, 5.1, 0.0], [5.14, 0.55, 4.13], [7.2, 2.99, 4.13], [3.08, 1.81, 6.17], [1.02, 4.25, 6.17], [5.15, 3.11, 8.31], [7.2, 0.67, 8.28], [3.07, 4.36, 10.34], [1.02, 1.92, 10.34], [7.22, 3.26, 12.51], [5.14, 0.77, 12.5], [3.03, 2.01, 14.46], [1.02, 4.43, 14.46], [7.2, 3.16, 16.47], [5.16, 0.74, 16.45], [3.08, 4.33, 18.59], [1.03, 1.89, 18.6], [5.14, 3.08, 20.65], [7.21, 0.63, 20.65], [1.03, 4.23, 22.77], [3.09, 1.79, 22.77], [5.14, 0.53, 24.81], [7.2, 2.97, 24.81], [5.14, 5.43, 4.13], [7.2, 7.87, 4.13], [3.09, 6.7, 6.17], [1.03, 9.14, 6.17], [5.14, 7.98, 8.29], [7.19, 5.55, 8.29], [3.07, 9.25, 10.33], [1.04, 6.81, 10.32], [7.1, 8.26, 12.41], [5.15, 5.66, 12.52], [3.08, 6.9, 14.47], [1.1, 9.21, 14.55], [7.21, 8.07, 16.49], [5.18, 5.64, 16.42], [3.1, 9.22, 18.6], [1.03, 6.76, 18.63], [5.14, 7.96, 20.65], [7.2, 5.52, 20.65], [1.03, 9.12, 22.77], [3.09, 6.68, 22.77], [5.14, 5.42, 24.81], [7.2, 7.86, 24.81], [0.29, 4.14, 2.04], [3.82, 1.69, 2.04], [5.87, 4.15, 2.07], [6.47, 1.71, 2.07], [1.76, 2.96, 4.09], [2.35, 0.52, 4.09], [4.42, 2.99, 4.13], [7.92, 0.55, 4.13], [0.31, 1.82, 6.2], [3.8, 4.26, 6.2], [6.48, 4.27, 6.21], [5.86, 1.83, 6.21], [2.36, 3.08, 8.26], [1.74, 0.64, 8.26], [7.92, 3.12, 8.3], [4.42, 0.66, 8.26], [0.28, 4.38, 10.33], [3.81, 1.92, 10.34], [6.47, 1.96, 10.38], [5.91, 4.41, 10.42], [2.33, 0.68, 12.42], [1.7, 3.2, 12.39], [7.94, 0.83, 12.42], [4.41, 3.21, 12.43], [5.81, 2.23, 14.46], [3.69, 4.46, 14.47], [6.67, 4.7, 14.5], [7.94, 0.73, 16.53], [4.4, 3.19, 16.49], [2.34, 0.71, 16.52], [1.72, 3.12, 16.49], [6.46, 1.92, 18.58], [5.87, 4.37, 18.56], [3.82, 1.89, 18.59], [0.31, 4.32, 18.6], [7.92, 3.07, 20.67], [4.43, 0.63, 20.67], [1.75, 0.61, 20.68], [2.37, 3.06, 20.68], [5.87, 1.81, 22.74], [6.48, 4.25, 22.74], [3.8, 4.24, 22.74], [0.32, 1.79, 22.74], [7.92, 0.53, 24.81], [4.42, 2.98, 24.81], [1.76, 2.95, 24.85], [2.35, 0.51, 24.85], [5.87, 4.14, 26.87], [6.47, 1.7, 26.87], [0.29, 4.13, 26.9], [3.82, 1.69, 26.9], [0.29, 9.02, 2.04], [3.82, 6.58, 2.04], [5.87, 9.04, 2.07], [6.47, 6.59, 2.07], [1.76, 7.84, 4.09], [2.35, 5.4, 4.09], [4.42, 7.88, 4.13], [7.92, 5.43, 4.13], [0.3, 6.7, 6.2], [3.8, 9.14, 6.2], [6.47, 9.16, 6.2], [5.86, 6.72, 6.2], [2.36, 7.97, 8.26], [1.75, 5.52, 8.25], [7.91, 7.99, 8.27], [4.42, 5.54, 8.28], [0.29, 9.25, 10.36], [3.81, 6.8, 10.35], [6.5, 6.82, 10.42], [5.85, 9.3, 10.35], [2.35, 5.64, 12.4], [1.72, 8.07, 12.4], [4.39, 8.1, 12.43], [5.89, 7.14, 14.44], [0.41, 6.86, 14.49], [3.72, 9.34, 14.47], [6.6, 9.55, 14.5], [8.01, 5.6, 16.47], [4.44, 8.07, 16.49], [2.36, 5.58, 16.53], [1.79, 8.01, 16.59], [6.48, 6.8, 18.57], [5.88, 9.25, 18.57], [3.81, 6.77, 18.59], [0.3, 9.22, 18.59], [7.92, 7.96, 20.68], [4.43, 5.52, 20.66], [1.76, 5.49, 20.69], [2.36, 7.94, 20.68], [5.87, 6.69, 22.74], [6.48, 9.14, 22.74], [3.8, 9.12, 22.74], [0.31, 6.68, 22.74], [7.92, 5.42, 24.81], [4.42, 7.86, 24.81], [1.76, 7.83, 24.85], [2.35, 5.39, 24.85], [5.87, 9.03, 26.87], [6.47, 6.59, 26.87], [0.29, 9.02, 26.9], [3.82, 6.58, 26.9], [0.11, 1.44, 13.36]]}, "run_times": ["search for forms and paths on the learned potential PET-MAD (167 atoms): 1,286 s on 16 vCPUs (AMD EPYC).", "r²SCAN relaxations of forms, paths and saddles in the DFT code, 14 runs (167 atoms): 13 to 137 s each on one H100.", "force constants on the learned potential PET-MAD, from which DFT's optimiser starts, 13 runs (167 atoms): 45 to 402 s each on 8 vCPUs (AMD EPYC, Intel Xeon).", "search for forms and paths on the learned potential PET-MAD, 15 runs (95 to 167 atoms): 2 to 394 s each on 8 vCPUs (AMD EPYC, Intel Xeon).", "r²SCAN single point, with a search for lower electronic states, in the DFT code, 13 runs (167 atoms): 30 to 38 s each on one H100.", "PBEsol stresses of the perfect crystal, for its lattice, in the DFT code (6 atoms): 76 s on 16 vCPUs (AMD EPYC).", "PBEsol single point, with a search for lower electronic states, in the DFT code, 5 runs (167 atoms): 20 to 26 s each on one H100.", "RPBE stresses of the perfect crystal, for its lattice, in the DFT code (6 atoms): 59 s on 16 vCPUs (AMD EPYC).", "RPBE single point, with a search for lower electronic states, in the DFT code, 5 runs (167 atoms): 19 to 24 s each on one H100.", "r²SCAN single point, with a search for lower electronic states, in the DFT code (168 atoms): 27 s on one H200.", "PBEsol single point, with a search for lower electronic states, in the DFT code (168 atoms): 18 s on one H200.", "RPBE single point, with a search for lower electronic states, in the DFT code (168 atoms): 17 s on one H200.", "r²SCAN relaxations of forms, paths and saddles in the DFT code, 15 runs (95 atoms): 121 to 702 s each on 8 vCPUs (AMD EPYC, AMD EPYC 9755).", "r²SCAN single point, with a search for lower electronic states, in the DFT code, 9 runs (95 to 96 atoms): 278 to 486 s each on 8 vCPUs (AMD EPYC, AMD EPYC 9755).", "PBEsol single point, with a search for lower electronic states, in the DFT code, 5 runs (95 to 96 atoms): 115 to 202 s each on 8 vCPUs (AMD EPYC, AMD EPYC 9755, Intel Xeon).", "RPBE single point, with a search for lower electronic states, in the DFT code, 5 runs (95 to 96 atoms): 99 to 184 s each on 8 vCPUs (AMD EPYC, AMD EPYC 9755)."]}